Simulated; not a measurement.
{"film": "amorphous Ga₂O₃", "defect": "a proton", "series": "Protons in whole cells of amorphous In–Ga–Zn oxides, from film to film", "method": "Plane-wave PAW DFT in our DFT code, at the one k-point (¼, ¼, ¼) and at the film's own fixed lattice. r²SCAN found the structures, with the middle of a smooth cutoff at 330 eV in the searches and then at 540 eV. HSE06, DD-PBE0 and HISS are single points at those structures, at 510 eV. DD-PBE0 has 1/ε∞ = 0.307 of exact exchange, by the film's calculated ε∞, and HISS is a double range-separated hybrid. An even number of electrons was relaxed without spin, and then tested for a lower magnetic state in r²SCAN, but not in the hybrids. \"HSE06, relaxed\" has each structure converged again in HSE06. The search alone was at the k-point (½, ½, ½). A site is named by the metals about its O in the perfect film. The proton was relaxed from three starts on every O, and from more on the lower ones, with no anneal of the film. The hydride was relaxed in holes throughout the cell, and again about the lowest. A minimum or a hop wasn't kept if its atoms that move over 0.5 Å are 20 or more, and form a chain across the cell, and so join their own images. A glass can relax for good when it's disturbed. So at low or limiting minima the defect was undone and the film relaxed, and any gain of over 0.05 eV was added back there, and at each minimum that is nearer to that film than to the first. That test can miss a gain, so a low site may still owe some of its depth to one. It can also find a gain that a form hadn't taken, which puts that form too high. At −1, H was also searched throughout the cell as a hydroxyl beside two electrons that metals trap, mostly by drawing two metals together as the O between them made way. That search was at (¼, ¼, ¼), and passed over any form whose undoing left the glass itself lower. Each such form has its own correction for images. It had no hops, so how fast it arises is unknown. Hops between those minima were then tried in rounds, the likeliest to carry the flow first, by nudged elastic bands or from guessed saddles, and each saddle was converged and relaxed down both sides. It gets the lesser of their gains, and lies no lower than either. A converged elastic band also joins its own ends, at its top, and a low one that failed to was run longer, with twice the images. A band can step over a narrow saddle or a gain, or pass through a minimum or a hop that spans the cell, and so may join its ends too low. The search paired only minima whose O lie within 3.5 Å in the perfect film, and tried at most two hops between two O. But the film can shift two O together, so a last stage also allowed pairs whose O lie further apart, and any hop that was guessed to be low. It tried those that were likely to lower the way across, in up to six rounds. The long-range barrier is the top of the lowest way that was found from a site to its own periodic image, over the cell's lowest site, without the zero-point energy. The diffusivity D is that of one defect in equilibrium on the whole periodic network, as the mean of three axes. The search aims at the lowest way in any direction, so D is often that of one channel, which repeats from cell to cell. Rates are from harmonic transition-state theory with quantum modes and no thermal expansion, times Skodje and Truhlar's tunnelling factor for a parabolic barrier. A prefactor is one saddle's rate divided by exp(−barrier/kT), so it includes the zero-point energy, which the barrier leaves out. Every method's rate has r²SCAN's prefactor, in which any other mode within 15 cm⁻¹ of zero counts as 15. The modes are the whole cell's, at the search's settings. A site's share of the time includes its vibrations' free energy, and a rate from the lowest site counts only for that site's share. Only the sites and saddles that matter most were converged at 540 eV, and have their own hybrids and modes. The rest keep the search's energies, moved as those moved on average, though a hybrid can reorder them by a few tenths of an eV. A linear fit of ours, of the hybrids' energies to interatomic distances, then picked any further minima of charge +1 that a hybrid might put under the lowest, and up to three of those were converged too. One was passed over if it lay in another relaxed film, or if its own or a neighbour's undoing showed a gain in r²SCAN, or by that fit one of over half its depth in a hybrid. No value is the fit's. It also picked saddles to converge, where their assumed heights made a hybrid's way across seem too low or too high. A step's free energy is never taken as lower than that of either end. Where unconverged minima more than halved D in that way, the weightiest were converged too. A missed hop would make D too low, and a missed deeper site too high. A real film also has rarer and deeper sites than one cell, and other defects that trap, so fewer defects should move more slowly there. A formation energy has the Fermi level at the same method's conduction edge, with the atoms at rest, counts O from ½O₂ and H from ½H₂, and has Kumagai and Oba's correction for a charge's images, as the mean over the cell's converged structures at that charge. The level is the Fermi level at which the lowest forms that were found at the two charges tie, wherever they lie in the cell. It's counted from that edge, so one in the gap is negative. D at the edge is for the Fermi level at the conduction edge, if the proton freely becomes the cell's lowest hydride or, where that was searched, its lowest hydroxyl beside two trapped electrons, which are assumed not to move. It counts H's own three modes in each. A hydride can in fact hop, which may raise it by several decades where the (+1/−1) level is in the gap, while a lower form at −1 would lower it. In, Ga and Zn count as bonded to O within 2.65, 2.35 and 2.5 Å, and to H within 2.45, 2.2 and 2.25. A bond to O is broken or made if it passes that by 0.15 Å on both sides.", "film's_making": "The film is modelled by 8 cubic, periodic and stoichiometric cells of 180 atoms, with no surface and no hydrogen of their own. A learned potential cooled each from a melt, at 10 K/ps from 1,900 to 700 K, at no pressure. r²SCAN relaxed the cells to zero pressure, though a cube keeps a shear stress of about 1 GPa, and aged them: it put a vacancy (neutral, and +2) or a proton at each O, or a hydride beside each metal atom, relaxed, undid that and relaxed again, and kept any form that was over 0.04 eV lower with no O–O or metal–metal bond. A wider search can still find lower ones. A sputtered or ALD film isn't made so, and its structure may differ.", "known_errors": "In six cells of different compositions, r²SCAN's search went on with more starts at every O and about 70% more hops, but within its limits on which minima it pairs. That moved the barrier by at most 0.04 eV (3%), and D at 300 °C by at most 0.4 of a decade. An anneal by a learned potential, of 32 ps at up to 900 K, then led to a deeper site in two, by 0.12 and 0.18 eV (9 and 15% of the barrier, and about a decade in D), or in all six, by up to 0.5, if changes that span the cell count. In 14 cells the lowest site and the two weightiest saddles were converged again in a cell eight times as large, in r²SCAN at the lower cutoff and with no new search. The heights of 27 saddles moved by 0.12 eV (root mean square; 9% of the mean barrier), and by up to 0.3, while 1 didn't converge. None of those cells was of lowered density. Some of a site's depth in a hybrid may be a gain of the film's that r²SCAN lacks. The remaining tests were of single hops in such films. At the full cutoff and with opposite finite differences, 12 hops' r²SCAN prefactors moved by 0.08 of a decade (root mean square; 20%), but the harmonic approximation itself wasn't tested. At the same structures, 31 r²SCAN barriers differed in VASP by 0.05 eV (root mean square; 6%). Against the RPA at the same structures, 36 barriers of defects with H were on average 12% lower in r²SCAN, and 7 to 8% in HSE06 and DD-PBE0, while HISS's scattered by 12%. For 24 of bare vacancies, the root mean square difference was 5% in HSE06 and DD-PBE0, 10% in r²SCAN and 14% in HISS.", "lab_check": "For H⁺ in crystalline In₂O₃, HSE06's diffusivity at 450 °C was 6 times the measured one, within our bar of 30 times, but its activation energy was 44% (0.21 eV) too high, which misses our bar of 25%. In amorphous InGaZnO₄, HSE06's diffusivity (a geometric mean of eight cells) was off from four measured ones by a factor of 12 (from the logarithms' root mean square), within the bar of 30, being about 12 times too low at 100 °C and 19 times too high at 400. Its activation energy was 54% (0.44 eV) over the slope through those four, which misses the bar of 25%, and the other methods' were 46 to 68% over. The search was widened after the first comparison, in which HSE06 had a factor of 14 and 61%. The four are from one study, by way of a later paper's figure, of films rich in H whose ratio we took to be 1:1:1, and don't lie on one line: deuterium's slope up to 200 °C is 0.89 eV, and H's from 300 °C is 1.29. In crystalline ZnO, where we set no bar as measured slopes disagree, HSE06's diffusivity at 300 °C was about 85 times two measured ones, which traps may lower. Models of films' anneals and transistors' drift that were built on like calculations have missed their tests against measurements.", "cell": {"name": "cell 7", "atoms": "Ga72 O108", "side_Å": 12.8, "film's_density_g/cm³": 5.26, "defects_per_cm³": "5e+20"}, "search": "480 relaxations and 385 tried hops (25 of them in the last stage) gave 312 minima and 299 saddles that were kept. Of those, 6 sites and 13 tops were converged at 540 eV and kept, which in r²SCAN at 300 °C have 96% of the defect's time and 76% of the resistance. The main ones are given.", "lowest_sites": [{"site": "O 148 (Ga3)", "hydrogen": [{"nearest_O_Å": 0.968, "next_O_Å": 2.42, "between_those_O_Å": 2.74, "nearest_O's_metals": "Ga at 1.92 Å (4 O), Ga at 2.15 Å (5 O)", "Bader_charge_e": 0.57}], "film's_change": {"furthest_move": "O by 0.43 Å", "bonds_broken": "1 Ga–O", "bonds_made": "1 Ga–O"}, "over_the_lowest_eV": {"r²SCAN": 0.0, "HSE06": 0.0, "DD-PBE0": 0.0, "HISS": 0.0, "HSE06, relaxed": 0.0}, "share_of_the_defect's_time_in_r²SCAN": {"100 °C": "57%", "400 °C": "34%"}}, {"site": "O 93 (Ga3)", "hydrogen": [{"nearest_O_Å": 0.985, "next_O_Å": 1.81, "between_those_O_Å": 2.72, "nearest_O's_metals": "Ga at 1.87 Å (5 O), Ga at 1.95 Å (5 O)", "Bader_charge_e": 0.63}], "film's_change": {"furthest_move": "Ga by 0.42 Å", "bonds_broken": "1 Ga–O", "bonds_made": "1 Ga–O"}, "over_the_lowest_eV": {"r²SCAN": 0.07, "HSE06": 0.09, "DD-PBE0": 0.12, "HISS": 0.19, "HSE06, relaxed": 0.09}, "share_of_the_defect's_time_in_r²SCAN": {"100 °C": "9%", "400 °C": "9%"}}, {"site": "O 93 (Ga3)", "hydrogen": [{"nearest_O_Å": 0.981, "next_O_Å": 1.9, "between_those_O_Å": 2.75, "nearest_O's_metals": "Ga at 1.88 Å (4 O), Ga at 1.95 Å (5 O)", "Bader_charge_e": 0.63}], "film's_change": {"furthest_move": "Ga by 0.51 Å", "move_over_0.5_Å": "1 Ga", "bonds_broken": "1 Ga–O"}, "over_the_lowest_eV": {"r²SCAN": 0.07, "HSE06": 0.08, "DD-PBE0": 0.1, "HISS": 0.12, "HSE06, relaxed": 0.07}, "share_of_the_defect's_time_in_r²SCAN": {"100 °C": "31%", "400 °C": "38%"}}], "lowest_way_across_in_r²SCAN": {"steps": 29, "sites": "O 176 (Ga4), O 90 (Ga3), O 99 (Ga3), O 95 (Ga3), O 101 (Ga3), O 135 (Ga3), O 146 (Ga3), O 82 (Ga3), O 162 (Ga2), O 83 (Ga3), O 165 (Ga3), O 97 (Ga3), O 115 (Ga3), O 116 (Ga3), O 156 (Ga3), O 176 (Ga4)"}, "limiting_steps": [{"step": "the proton moves to another O", "top": "a saddle", "sites": ["Ga3", "Ga3"], "H_moves_Å": 1.63, "film's_change": {"furthest_move": "Ga by 0.44 Å", "bonds_made": "1 Ga–O"}, "hydrogen": [{"nearest_O_Å": 1.168, "next_O_Å": 1.32, "between_those_O_Å": 2.46, "nearest_O's_metals": "Ga at 1.94 Å (4 O), Ga at 2.09 Å (5 O), Ga at 2.12 Å (6 O)", "Bader_charge_e": 0.61}], "atoms_within_3.5_Å_of_the_moving_H_xyz": "H 0.00 0.00 0.00; O -0.55 -0.71 -0.75; O 0.73 0.47 1.00; Ga -1.37 -1.55 0.80; Ga 1.17 -1.09 -1.87; Ga 1.80 -1.11 1.30; Ga 2.08 1.39 0.16; O 1.86 0.65 -1.56; O 0.21 -2.10 1.63; O -0.91 1.85 -1.72; O 2.08 -1.89 -0.40; Ga -1.82 0.12 -2.23; O -2.58 -0.49 1.64; Ga 0.79 1.81 -2.45; O -0.32 -0.04 -3.28; O 3.38 0.27 0.82", "imaginary_wavenumber_cm⁻¹": 776, "over_the_lowest_site_eV": {"r²SCAN": 1.26, "HSE06": 1.3, "DD-PBE0": 1.38, "HISS": 1.52, "HSE06, relaxed": 1.3}, "prefactor_from_r²SCAN's_lowest_site_THz": {"100 °C": 1500.0, "200 °C": 560.0, "300 °C": 300.0, "400 °C": 200.0}, "share_of_the_network's_resistance_in_r²SCAN": {"100 °C": "27%", "400 °C": "22%"}}, {"step": "the proton turns on its O", "top": "a saddle", "sites": ["Ga4"], "H_moves_Å": 1.59, "film's_change": {"furthest_move": "O by 0.42 Å"}, "hydrogen": [{"nearest_O_Å": 0.97, "next_O_Å": 2.06, "between_those_O_Å": 2.81, "nearest_O's_metals": "Ga at 1.92 Å (4 O), Ga at 2.03 Å (5 O)", "Bader_charge_e": 0.57}], "atoms_within_3.5_Å_of_the_moving_H_xyz": "H 0.00 0.00 0.00; O 0.28 0.84 -0.39; O 0.36 -0.89 1.82; Ga -1.40 1.70 -0.05; Ga 1.84 -1.06 0.79; O -0.19 -1.32 -1.93; Ga 1.23 0.05 -2.00; Ga -1.47 -1.11 1.73; O -2.26 0.48 1.11; O -1.55 -2.21 0.23; O 2.21 -1.25 -1.01; O -2.12 1.03 -1.66; O 2.84 0.41 1.42; Ga -1.76 -0.59 -2.61; Ga 2.50 2.01 0.27; O 1.24 2.52 1.60; O 2.65 1.39 -1.50; Ga -0.35 -3.15 -1.44", "imaginary_wavenumber_cm⁻¹": 340, "over_the_lowest_site_eV": {"r²SCAN": 1.2, "HSE06": 1.25, "DD-PBE0": 1.31, "HISS": 1.4, "HSE06, relaxed": 1.25}, "prefactor_from_r²SCAN's_lowest_site_THz": {"100 °C": 44.0, "200 °C": 36.0, "300 °C": 33.0, "400 °C": 31.0}, "share_of_the_network's_resistance_in_r²SCAN": {"100 °C": "21%", "400 °C": "19%"}, "sets_the_barrier_in": ["r²SCAN", "HSE06", "DD-PBE0", "HSE06, relaxed"]}, {"step": "the film rearranges about the defect", "top": "a saddle", "sites": ["Ga3"], "H_moves_Å": 0.24, "film's_change": {"furthest_move": "Ga by 0.72 Å", "move_over_0.5_Å": "1 Ga", "bonds_broken": "2 Ga–O", "bonds_made": "1 Ga–O"}, "hydrogen": [{"nearest_O_Å": 1.007, "next_O_Å": 1.65, "between_those_O_Å": 2.6, "nearest_O's_metals": "Ga at 1.95 Å (5 O), Ga at 1.99 Å (5 O)", "Bader_charge_e": 0.62}], "atoms_within_3.5_Å_of_the_moving_H_xyz": "H 0.00 0.00 0.00; O 0.65 -0.57 0.52; O -0.69 1.42 -0.47; Ga 2.31 0.25 -0.20; Ga -0.89 0.12 2.28; Ga 0.14 -2.45 0.43; O 1.82 1.88 0.51; Ga 0.08 1.59 -2.22; O -0.36 -0.23 -2.72; O -1.34 -1.55 1.92; Ga 0.07 2.75 0.68; O -1.44 -2.44 -0.52; O 2.45 -1.24 -1.29; Ga -1.60 -1.51 -2.11; O 2.03 1.06 -2.05; O -0.52 1.92 2.35", "imaginary_wavenumber_cm⁻¹": 86, "over_the_lowest_site_eV": {"r²SCAN": 1.11, "HSE06": 1.19, "DD-PBE0": 1.29, "HISS": 1.47, "HSE06, relaxed": 1.2}, "prefactor_from_r²SCAN's_lowest_site_THz": {"100 °C": 14.0, "200 °C": 9.6, "300 °C": 7.5, "400 °C": 6.3}, "share_of_the_network's_resistance_in_r²SCAN": {"100 °C": "19%", "400 °C": "8%"}}, {"step": "the film rearranges about the defect", "top": "a saddle", "sites": ["Ga3"], "H_moves_Å": 1.03, "film's_change": {"furthest_move": "Ga by 1.32 Å", "move_over_0.5_Å": "1 Ga", "bonds_broken": "1 Ga–O", "bonds_made": "2 Ga–O"}, "hydrogen": [{"nearest_O_Å": 0.973, "next_O_Å": 2.08, "between_those_O_Å": 2.79, "nearest_O's_metals": "Ga at 1.86 Å (3 O), Ga at 1.95 Å (5 O)", "Bader_charge_e": 0.62}], "atoms_within_3.5_Å_of_the_moving_H_xyz": "H 0.00 0.00 0.00; O 0.00 0.68 0.70; O -0.40 0.22 -2.02; Ga -0.26 2.21 -0.33; O 2.29 -0.65 0.69; Ga 1.40 0.45 2.02; O -0.66 -2.41 -0.53; Ga -0.02 -1.59 -2.08; O -2.69 -0.61 -0.33; Ga -1.99 -2.09 0.74; O -1.97 2.55 -0.34; O -1.84 -1.20 2.40; Ga 2.31 -2.31 -0.16; O 1.71 -2.20 -1.88; O 1.02 2.93 -1.34; O -0.06 1.37 3.19", "imaginary_wavenumber_cm⁻¹": 140, "over_the_lowest_site_eV": {"r²SCAN": 1.25, "HSE06": 1.28, "DD-PBE0": 1.34, "HISS": 1.45, "HSE06, relaxed": 1.28}, "prefactor_from_r²SCAN's_lowest_site_THz": {"100 °C": 34.0, "200 °C": 29.0, "300 °C": 26.0, "400 °C": 25.0}, "share_of_the_network's_resistance_in_r²SCAN": {"100 °C": "2%", "400 °C": "4%"}, "sets_the_barrier_in": ["HISS"]}], "long-range_barrier_eV": {"r²SCAN": 1.2, "HSE06": 1.25, "DD-PBE0": 1.31, "HISS": 1.45, "HSE06, relaxed": 1.25}, "its_range_across_methods": {"eV": 0.25, "percent_of_their_mean": 19}, "that_barrier_plus_the_lowest_site's_formation_energy_eV": {"r²SCAN": 0.73, "HSE06": 1.01, "DD-PBE0": 1.55, "HISS": 1.5, "HSE06, relaxed": 1.03}, "level_(+1/−1)_between_the_lowest_forms,_with_H⁻_alone_at_−1,_from_the_conduction_edge_eV": {"r²SCAN": 0.49, "HSE06": 0.29, "DD-PBE0": -0.23, "HISS": -0.06, "HSE06, relaxed": 0.26}, "that_level_with_the_lower_of_H⁻_and_a_hydroxyl_beside_two_trapped_electrons_eV": {"r²SCAN": 0.12, "HSE06": -0.14, "DD-PBE0": -0.64, "HISS": -0.45, "HSE06, relaxed": -0.16}, "methods_agree_on_that_one's_sign": false, "diffusivity": {"100 °C": {"log10_of_D_in_cm²/s": {"r²SCAN": -16.6, "HSE06": -17.4, "DD-PBE0": -18.2, "HISS": -19.7, "HSE06, relaxed": -17.4}, "range_in_decades": 3.0, "log10_of_D_at_the_edge": {"r²SCAN": -16.6, "DD-PBE0": -35.6, "HISS": -32.1, "HSE06, relaxed": -21.9}, "proton's_over_deuteron's_in_r²SCAN": 1.9}, "200 °C": {"log10_of_D_in_cm²/s": {"r²SCAN": -13.5, "HSE06": -14.1, "DD-PBE0": -14.7, "HISS": -15.8, "HSE06, relaxed": -14.1}, "range_in_decades": 2.2, "log10_of_D_at_the_edge": {"r²SCAN": -13.5, "HSE06": -17.0, "DD-PBE0": -28.3, "HISS": -25.5, "HSE06, relaxed": -17.5}, "proton's_over_deuteron's_in_r²SCAN": 1.6}, "300 °C": {"log10_of_D_in_cm²/s": {"r²SCAN": -11.5, "HSE06": -11.9, "DD-PBE0": -12.4, "HISS": -13.3, "HSE06, relaxed": -12.0}, "range_in_decades": 1.7, "log10_of_D_at_the_edge": {"r²SCAN": -11.5}, "proton's_over_deuteron's_in_r²SCAN": 1.5}, "400 °C": {"log10_of_D_in_cm²/s": {"r²SCAN": -10.1, "HSE06": -10.4, "DD-PBE0": -10.8, "HISS": -11.5, "HSE06, relaxed": -10.4}, "range_in_decades": 1.4, "log10_of_D_at_the_edge": {"r²SCAN": -10.1, "HSE06": -12.2, "DD-PBE0": -20.1, "HISS": -18.1, "HSE06, relaxed": -12.5}, "proton's_over_deuteron's_in_r²SCAN": 1.4}}, "Arrhenius_fit_of_D": {"activation_energy_eV": {"r²SCAN": 1.08, "HSE06": 1.15, "DD-PBE0": 1.23, "HISS": 1.36, "HSE06, relaxed": 1.15}, "log10_of_D0_in_cm²/s": {"r²SCAN": -2.0, "HSE06": -1.8, "DD-PBE0": -1.6, "HISS": -1.3, "HSE06, relaxed": -1.8}}, "notes": ["The defect was undone at 57 minima of charge +1, and gains of up to 0.47 eV were added back at 25 of all 312."], "run_times": ["rough r²SCAN relaxations of a search, in our DFT code, 16 runs (180 atoms): 28 to 87 s each on 8 vCPUs (AMD EPYC).", "rough r²SCAN searches for saddles, from guesses or nudged elastic bands, with their descents, in our DFT code, 120 runs (181 atoms): 22 to 124 s each on one H200.", "rough r²SCAN relaxations of a search, in our DFT code, 47 runs (180 atoms): 7 to 18 s each on one H200.", "rough r²SCAN searches for saddles, from guesses or nudged elastic bands, with their descents, in our DFT code, 25 runs (181 atoms): 206 to 1,112 s each on 8 vCPUs (AMD EPYC, Intel Xeon).", "r²SCAN relaxation and single point, in our DFT code, 6 runs (181 atoms): 12 to 18 s each on one H200.", "single points in HSE06, DD-PBE0, HISS, with the search for lower states, in our DFT code, 14 runs (181 atoms): 38 to 54 s each on one H200.", "HSE06 relaxation and single point, in our DFT code, 6 runs (181 atoms): 19 to 29 s each on one H200.", "the whole cell's rough r²SCAN force constants, by finite differences, in our DFT code, 14 runs (181 atoms): 131 to 168 s each on one H200.", "r²SCAN saddle search and single point, in our DFT code, 8 runs (181 atoms): 11 to 18 s each on one H200.", "HSE06 saddle search and single point, in our DFT code, 8 runs (181 atoms): 22 to 33 s each on one H200.", "the molecule H₂ in each method, in our DFT code (2 atoms): 47 s on one H200.", "r²SCAN saddle search and single point, in our DFT code, 5 runs (181 atoms): 204 to 224 s each on 8 vCPUs (AMD EPYC).", "single points in HSE06, DD-PBE0, HISS, with the search for lower states, in our DFT code, 5 runs (181 atoms): 39 to 47 s each on one H100.", "HSE06 saddle search and single point, in our DFT code, 5 runs (181 atoms): 25 to 35 s each on one H100.", "the whole cell's rough r²SCAN force constants, by finite differences, in our DFT code, 5 runs (181 atoms): 133 to 179 s each on one H100."]}